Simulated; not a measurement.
{"formula": "La3Cu8Ga3", "space_group": "C2/m", "property": "relaxed structure and formation energy", "method": {"name": "r²SCAN", "program": "dft", "known_error": "On alloys and other crystals with few anions or none in our tests, it missed measured formation enthalpies by 0.05 eV per atom and volumes by 1.5% on average. Its competing phases and elements may have used any of our builds. Put on one zero, their energies agreed within 0.13 meV per atom in nine of ten, but about one magnetic run in fifty ended in another state."}, "notes": ["A learned potential took the relaxation's first steps, and DFT finished it. No distortion of lower symmetry was looked for, except any that an order of spins or orbitals brings, so the crystal may be unstable against one.", "The hull is built from a list of measured and predicted phases of these elements, in the same method. Most of those were relaxed by a learned potential and then loosely by DFT, which in a few left the potential's cell as it was.", "In our tests the cohesive energies of 22 transition metals missed by 0.4 eV per atom on average, and a compound carries its elements' errors in proportion.", "The states at the Fermi level are averaged over about 0.1 eV.", "A label such as La1 counts that element's sites, in the structure's order.", "The formation energy is relative to double hcp La, fcc Cu and α-Ga.", "Our list of phases has no other structure of this formula, so none was compared."], "values": {"formation_energy_eV_per_atom": -0.309, "energy_above_hull_meV_per_atom": 44, "cohesive_energy_eV_per_atom": 3.98, "band_gap_eV": 0.0, "states_at_fermi_level_per_eV_per_atom": 0.51, "unenhanced_sommerfeld_coefficient_mJ_per_K2_per_mol_of_atoms": 1.2, "density_g_per_cm3": 7.56, "volume_Å3_per_atom": 17.79, "magnetic_order": "none", "dimensions_of_bonding": 3, "is_polar": false, "nearest_neighbours_Å": {"Cu–Ga": 2.42, "Cu–Cu": 2.5, "La–Cu": 2.81}, "neighbours": {"La1": "12 Cu at 2.81 to 3.43 Å, 4 Ga at 3.45 Å and 2 La at 4.00 Å", "La2": "10 Cu at 3.05 to 3.27 Å, 5 Ga (2 at 3.29, 2 at 3.33 and 1 at 3.36 Å) and 1 La at 4.00 Å [1 more Cu at 3.92 Å]", "Cu1": "1 Ga at 2.42 Å, 5 Cu (2 at 2.52, 2 at 2.58 and 1 at 2.95 Å) and 4 La (1 at 2.81, 2 at 3.05 and 1 at 3.27 Å)", "Cu2": "4 Ga (1 at 2.52, 2 at 2.54 and 1 at 2.55 Å), 3 Cu (2 at 2.58 and 1 at 2.95 Å) and 3 La (1 at 3.06 and 2 at 3.15 Å)", "Cu3": "3 Cu (1 at 2.50 and 2 at 2.52 Å), 1 Ga at 2.64 Å and 5 La (2 at 3.05, 2 at 3.07 and 1 at 3.16 Å)", "Cu4": "5 Cu (1 at 2.50 and 4 at 2.58 Å), 3 Ga (1 at 2.57 and 2 at 2.79 Å) and 4 La (2 at 3.15 and 2 at 3.43 Å)", "Ga1": "8 Cu (2 at 2.42, 2 at 2.52 and 4 at 2.79 Å) and 4 La at 3.33 Å", "Ga2": "5 Cu at 2.54 to 2.64 Å, 2 Ga at 3.13 Å and 5 La (2 at 3.29, 1 at 3.36 and 2 at 3.45 Å)"}, "lowest_mixture_of_other_formulas": [{"formula": "LaCu5", "space_group": "P6/mmm", "share_of_atoms": 0.616, "formation_energy_eV_per_atom": -0.137, "structure_is_from": "the Materials Project"}, {"formula": "LaGa2", "space_group": "P6/mmm", "share_of_atoms": 0.321, "formation_energy_eV_per_atom": -0.819, "structure_is_from": "the Materials Project"}, {"formula": "LaCu13", "space_group": "Fm-3c", "share_of_atoms": 0.062, "formation_energy_eV_per_atom": -0.077, "structure_is_from": "the Materials Project"}], "energy_above_that_mixture_meV_per_atom": 44}, "structure": {"cell": {"a": 15.488, "b": 4.223, "c": 9.034, "beta": 122.55}, "sites": [["La", "2a", 0, 0, 0], ["La", "4i", 0.3035, 0, 0.3421], ["Cu", "4i", 0.1009, 0, 0.3683], ["Cu", "4i", 0.1248, 0, 0.8285], ["Cu", "4i", 0.3575, 0, 0.7331], ["Cu", "4i", 0.4885, 0, 0.2886], ["Ga", "2c", 0, 0, 0.5], ["Ga", "4i", 0.3199, 0, 0.986]], "relaxed_in": "r²SCAN", "before_relaxation": {"source": "a calculated one from the Alexandria database", "space_group": "C2/m", "cell": {"a": 15.686, "b": 4.282, "c": 9.032, "beta": 123.36}, "sites": [["La", "2a", 0, 0, 0], ["La", "4i", 0.3025, 0, 0.3316], ["Cu", "4i", 0.1095, 0, 0.3811], ["Cu", "4i", 0.127, 0, 0.8342], ["Cu", "4i", 0.3523, 0, 0.7227], ["Cu", "4i", 0.4917, 0, 0.2935], ["Ga", "2c", 0, 0, 0.5], ["Ga", "4i", 0.3241, 0, 0.9841]]}}, "notes_on_the_results": {"notes": ["The relaxed crystal is itself among the listed phases, one from Alexandria.", "No lower state came from starting with parallel or opposed spins."]}, "run_times": {"relaxation_and_ground_state": ["The learned potential PET-MAD, first guess at the structure, which DFT may not use (14 atoms): 18 s on 4 vCPUs (Intel Xeon).", "r²SCAN single point, 5 runs (14 atoms): from 21 s (144 k-points, light settings) to 46 s (48 k-points, spin-polarised) on 4 vCPUs (Intel Xeon), summing to 2.2 min.", "r²SCAN single point, 10 runs: from 7 s (14 atoms, 135 k-points, spin-polarised, light settings) to 49 s (28 atoms, 72 k-points, spin-polarised, light settings) on 16 vCPUs, summing to 3.4 min.", "r²SCAN relaxation (14 atoms, 144 k-points, 5 steps): 21 s on 16 vCPUs (Intel Xeon).", "r²SCAN single point with band energies (14 atoms, 189 k-points, bands at 254 k-points): 40 s on 16 vCPUs (Intel Xeon).", "Together these used 81 vCPU-minutes."]}}